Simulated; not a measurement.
{"formula": "FePt12Sn3", "space_group": "P4/mmm", "property": "Mössbauer parameters", "of": {"nucleus": "119Sn"}, "method": {"name": "r²SCAN", "program": "dft", "known_error": "In our tests its isomer shifts missed 27 measured ones by 0.12 mm/s on average, and its splittings were typically a quarter off, and too large for tin(II)."}, "notes": ["The parameters are for atoms at rest. Velocities are for the γ ray of 23.87 keV. The splitting has the sign of eQVzz, for the excited level's tabulated quadrupole moment Q of −132 mb (Stone, IAEA, INDC(NDS)-0833, 2021). A site's number counts its element's sites in the structure's order.", "The hyperfine field rests on the calculated magnetic order, leaves out its orbital and dipolar parts, and isn't given as a value. At Sb in Pd₂MnSb it was 15% too large (Phys. Rev. C 13, OSTI 7362589).", "The isomer shift is against CaSnO₃ or SnO₂, from the density at the nucleus by a straight line that is fitted to the measured shifts of 27 sites. How well it ranks similar crystals hasn't been tested.", "Spin–orbit coupling is left out, which can move the gradients at and beside Pt and Sn. In our tests it moved some heavy elements' by next to nothing, and Bi's in Bi₂Se₃ by over half.", "The gradients are those of the magnetic state, whose order, uneven filling of the orbitals or slight distortion can give a site a gradient or an asymmetry that the structure's symmetry forbids.", "The remaining notes are on the crystal's structure and ground state.", "r²SCAN puts the magnetic metals Cr, Fe and Co too low in energy beside many of their compounds, so one that has been made can seem unstable, most of all where that element is among its competing phases.", "r²SCAN can give a metal moments that are too large, or that the real one lacks, and can choose the wrong order."], "caution": "The crystal's structure or ground state is in some doubt; see the notes after the results.", "values": {"sites": {"Sn1": {"isomer_shift_mm_per_s": 1.4, "quadrupole_splitting_mm_per_s": -0.07, "Vzz_1e21_V_per_m2": 0.9, "asymmetry": 0.04, "Vzz_axis": "along c", "contact_hyperfine_field_T": null}, "Sn2": {"isomer_shift_mm_per_s": 1.41, "quadrupole_splitting_mm_per_s": -0.08, "Vzz_1e21_V_per_m2": 1.01, "asymmetry": 0.03, "Vzz_axis": "along c", "contact_hyperfine_field_T": null}}, "mean_isomer_shift_mm_per_s": 1.41}, "structure": {"cell": {"a": 3.989, "c": 15.99}, "sites": [["Fe", "1a", 0, 0, 0], ["Pt", "1c", 0.5, 0.5, 0], ["Pt", "1d", 0.5, 0.5, 0.5], ["Pt", "2h", 0.5, 0.5, 0.2463], ["Pt", "4i", 0, 0.5, 0.1172], ["Pt", "4i", 0, 0.5, 0.3728], ["Sn", "1b", 0, 0, 0.5], ["Sn", "2g", 0, 0, 0.2437]], "relaxed_in": "r²SCAN", "starting_structure": "a calculated one from the Alexandria database"}, "ground_state": {"method": "r²SCAN", "program": "dft", "energy_above_hull_meV_per_atom": 6, "magnetic_order": "antiferromagnetic", "kind_of_order_is_decided_in_this_method": false}, "notes_on_the_results": {"notes": ["At Sn1 the calculation gives a contact hyperfine field of zero.", "At Sn2 the calculation gives a contact hyperfine field of size 3.7 T.", "By Löwdin's projections, Sn1's valence shell holds 1.44 s and 2.56 p electrons, of which the p orbital along the axis of Vzz holds 0.85 electrons, and the two across it 0.86 each on average; Sn2's valence shell holds 1.45 s and 2.61 p electrons, of which the p orbital along the axis of Vzz holds 0.88 electrons, and the two across it 0.87 each on average. These counts move charge from anions to cations, so they compare only between sites with like neighbours, and to about 0.03 electron. In our tests an imbalance of under 0.2 electron followed the gradient poorly. In a few test crystals an s electron was worth about +3.6 mm/s of shift, and a p electron −0.4.", "The remaining notes are on the crystal's structure and ground state.", "The magnetic order is undecided, since the lowest states are too close to rank with confidence.", "A non-collinear magnetic order, of which none was calculated, is likely to be lower."]}, "run_times": {"this_property": ["r²SCAN single point with electric field gradients, 2 runs (32 atoms, spin-polarised): 4.4 min (112 k-points) and 6.1 min (200 k-points) on 16 vCPUs (Intel Xeon).", "r²SCAN single point (32 atoms, 486 k-points, spin-polarised): 16 min on 16 vCPUs (Intel Xeon).", "Together these used 7.1 vCPU-hours."]}}